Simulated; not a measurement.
{"formula": "CoFeAlO4", "space_group": "P4_1", "property": "electric field gradients and quadrupole couplings", "method": {"name": "r²SCAN+U (U = 2.3 eV on Co and 2.5 eV on Fe)", "program": "dft", "known_error": "In our tests on 74 crystals, none a known magnet or with a U, 83 quadrupole couplings lay typically 10% from the measured ones, but small ones can be far off, and in four salts with nearly degenerate d orbitals Fe's Mössbauer splittings were mostly 1.6 to 3 times too large."}, "notes": ["The gradients are for atoms at rest. Vzz is the tensor's principal value of largest size. A coupling is the size of eQVzz/h, for the isotope's tabulated quadrupole moment Q (Stone, IAEA, INDC(NDS)-0833, 2021). A site's number counts its element's sites in the structure's order.", "The gradients are those of the magnetic state, whose order, uneven filling of the orbitals or slight distortion can give a site a gradient or an asymmetry that the structure's symmetry forbids. Where it makes a site's atoms differ, the largest is given. An NQR line leaves out the hyperfine field of that order, which would split it.", "The remaining notes are on the crystal's structure and ground state.", "In our tests on oxides, the gap in r²SCAN with a U missed measured ones by 0.5 eV on average, and was about as often too wide as too narrow.", "r²SCAN+U can choose the wrong magnetic order, or give one to a crystal that really has none.", "With a U, an order of the d orbitals can distort a crystal far more than it really does."], "caution": "Some of these results are doubtful; see the notes after them.", "structure": {"cell": {"a": 5.853, "c": 8.244}, "sites": [["Co", "4a", 0.001, 0.2431, 0], ["Fe", "4a", 0.2402, 0.4994, 0.7524], ["Al", "4a", 0.2539, 0.2556, 0.3764], ["O", "4a", 0.0003, 0.2569, 0.2553], ["O", "4a", 0.003, 0.74, 0.2476], ["O", "4a", 0.256, 0.5048, 0.5054], ["O", "4a", 0.2601, 0.498, 0.9967]], "relaxed_in": "r²SCAN+U (U = 2.3 eV on Co and 2.5 eV on Fe)", "starting_structure": "a calculated one from the Open Quantum Materials Database"}, "values": {"sites": {"Co": {"Vzz_1e21_V_per_m2": 10.5, "asymmetry": 0.62, "isotope": "59Co", "quadrupole_coupling_size_MHz": 107, "highest_NQR_line_MHz": 21.9}, "Fe": {"Vzz_1e21_V_per_m2": 2.76, "asymmetry": 0.42}, "Al": {"Vzz_1e21_V_per_m2": -0.38, "asymmetry": 0.9, "Vzz_axis": "at 33° to its shortest bond (to O)", "isotope": "27Al", "quadrupole_coupling_size_MHz": 1.33, "highest_NQR_line_MHz": 0.358}, "O1": {"Vzz_1e21_V_per_m2": 3.36, "asymmetry": 0.37, "isotope": "17O", "quadrupole_coupling_size_MHz": 2.08, "highest_NQR_line_MHz": 0.608}, "O2": {"Vzz_1e21_V_per_m2": 3.68, "asymmetry": 0.3, "isotope": "17O", "quadrupole_coupling_size_MHz": 2.28, "highest_NQR_line_MHz": 0.672}, "O3": {"Vzz_1e21_V_per_m2": 3.54, "asymmetry": 0.37, "isotope": "17O", "quadrupole_coupling_size_MHz": 2.19, "highest_NQR_line_MHz": 0.641}, "O4": {"Vzz_1e21_V_per_m2": 3.87, "asymmetry": 0.28, "isotope": "17O", "quadrupole_coupling_size_MHz": 2.4, "highest_NQR_line_MHz": 0.708}}}, "ground_state": {"method": "r²SCAN+U", "program": "dft", "energy_above_hull_meV_per_atom": 67, "magnetic_order": "ferromagnetic"}, "notes_on_the_results": {"notes": ["By Löwdin's projections, Al's p orbital along the axis of Vzz holds 0.42 electrons, and the two across it 0.42 each on average. These counts move charge from anions to cations, so they compare only between sites with like neighbours, and to about 0.03 electron. In our tests an imbalance of under 0.2 electron followed the gradient poorly.", "Where the asymmetry is near 1, Vzz's sign and axis say little.", "The remaining notes are on the crystal's structure and ground state.", "The crystal's structure is within 0.1 Å of space group P4_122.", "The crystal's relaxation began in space group P4_122 with 28 atoms in the primitive cell, and didn't keep that symmetry.", "The electrons with a U may settle in several states, and this is the lowest that a search found in this cell."]}, "run_times": {"this_property": ["r²SCAN+U single point with electric field gradients (28 atoms, 150 k-points, spin-polarised): 80 s on 16 vCPUs (Intel Xeon).", "r²SCAN+U single point (28 atoms, 150 k-points, spin-polarised): 96 s on 16 vCPUs (Intel Xeon).", "Together these used 47 vCPU-minutes."]}}